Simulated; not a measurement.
{"property": "binding energies and charge levels of a defect pair", "host": "α-quartz SiO₂", "formula": "SiO2", "space_group": "P3_221", "defect": "Al on a site of Si next to Ga on a site of Si", "symbol": "Al_Si–Ga_Si", "method": "The defects' values and the gaps are calculated by DFT, and not measured. The main ones are the hybrid HSE06's, with PBE0's and r²SCAN's beside them where those were obtained. The program is the DFT code, a plane-wave PAW code, at 420 eV, with one mean-value k-point in each supercell. In every functional the cell is held at r²SCAN's lattice, and the host's sites and the distances between them are r²SCAN's. At each charge r²SCAN relaxed many starts in the small cell (sites, bonds made or broken, spins and random moves), and the best of those in the main cell. HSE06 then relaxed the best few at the charges that might be stable, with further starts where a carrier might settle on one atom. PBE0, whose gap is wider, relaxed HSE06's lowest states again. Charged cells have Kumagai and Oba's correction (Phys. Rev. B 89, 195205), by our own code, with the static permittivity. Band edges are the perfect crystal's in the same functional, a hybrid's from a coarse mesh plus r²SCAN's change to a fine one, and they aren't shifted to the measured gap. As a check of the size, r²SCAN's lowest structures were relaxed again in the large cell. There is no spin–orbit coupling, dispersion term or vibrational energy. Each run's spin is collinear and fixed. Open shells with no net spin were tried only on dangling bonds in a covalent crystal, or where some moments had turned over by themselves. Holes on separate anions were mostly tried only with parallel spins, so their net spin is undecided.", "known_error": "Against 60 measured levels of pairs, most of them in Si and none a deep one in an oxide, this method's HSE06 missed by 0.09 eV on average and by at most 0.42, so close levels or spins may be in the wrong order, and 14 of the 60 came out metastable or at or beyond a band's edge. Against 18 measured binding energies HSE06 missed by 0.21 eV on average and by at most 0.74, nearly always binding too strongly. Other functionals' values weren't checked against measurements. Levels in wide-gap oxides and nitrides are probably less sure, since they move with the share of exact exchange. The large cell moved about 95% of r²SCAN's levels and bindings by 0.09 eV or less, though it tends to move a layered host's further. Searching 61 defects again, with three times the random moves, found a lower state in HSE06 for 5 of them, by 0.2 to 0.5 eV, and at 7 of 183 stable charges.", "definitions": "The two parts are nearest neighbours of their kinds of site, and an interstitial lies beside its partner or on an atom beside it. A binding energy is the separate parts' energy less the pair's, so it's positive where they attract. At a fixed charge the parts share it in the cheapest way that their counted states allow, which may leave a hole (h⁺) or an electron (e⁻) to the crystal. At a given Fermi level each has its own stable charge, and electrons come and go at that level. A neutral defect is the lowest of its neutral state and its charged ones with their carriers given to the crystal, at the band's edge or self-trapped. Each charge has the lowest sites, shape and spin that were found for it, so a level may join states on unlike sites. Levels are thermodynamic. Stable charges, structures and unlabelled values are HSE06's. A level at or just beyond an edge is of a localised state, and may lie inside the real gap, above all where HSE06's is too narrow. Another functional's values are for the same charges, from its own valence band, and may lie outside its own gap. They're left out where no such state was obtained in it, or its lowest isn't counted. A state isn't counted if a carrier has over 30% of its weight spread on the far half of the atoms, so shallow, hydrogen-like levels are missing, and such a donor or acceptor shows as charged across the gap. Nor is one in which the host breaks down at an extreme charge, by joining its anions with more holes than the parts bring or by further atoms leaving their sites, though most that have a milder charge's shape do count, as do most pairs with v_O at +2. Such states weren't searched in full. A state's energy is its cell's less the perfect cell's, with its electrons exchanged at the valence band's top and no reservoir for its atoms. Its nearest atoms are in Å from its middle. An atom's moment is the spin in its share of the cell, which can be a neighbour's dangling bond's. A small v is a vacancy.", "notes_with_values_in_HSE06_unless_they_name_another_method": ["Some of these results are doubtful; see the notes after them."], "band_gap_eV": {"HSE06": 7.78, "PBE0": 8.55, "r2SCAN": 6.6}, "binding_energies": {"at_fixed_charge": [{"reaction": "Al_Si(+1) + Ga_Si(0) → Al_Si–Ga_Si(+1)", "doubt": "Undecided, since in HSE06 it would move by +1.0 eV with the rearranged states that aren't counted.", "binding_eV": {"HSE06": 0.75, "PBE0": 0.77}}, {"reaction": "Al_Si(0) + Ga_Si(0) → Al_Si–Ga_Si(0)", "binding_eV": {"HSE06": 0.59, "PBE0": 0.59, "r2SCAN": 0.2, "r2SCAN_in_the_large_cell": 0.19}}, {"reaction": "Al_Si(-1) + Ga_Si(0) → Al_Si–Ga_Si(-1)", "binding_eV": {"HSE06": 0.71, "PBE0": 0.71, "r2SCAN": 0.47, "r2SCAN_in_the_large_cell": 0.47}}, {"reaction": "Al_Si(-1) + Ga_Si(-1) → Al_Si–Ga_Si(-2)", "binding_eV": {"HSE06": -1.3, "PBE0": -1.3, "r2SCAN": -1.27, "r2SCAN_in_the_large_cell": -1.25}}], "by_fermi_level_in_HSE06": [{"fermi_level": "the valence band's top", "reaction": "Al_Si(+1) + Ga_Si(+1) + e⁻ → Al_Si–Ga_Si(+1)", "doubt": "Undecided, since in HSE06 it would move by +1.0 eV with the rearranged states that aren't counted.", "binding_eV": {"HSE06": 0.6}}, {"fermi_level": "mid-gap", "reaction": "Al_Si(-1) + Ga_Si(-1) → Al_Si–Ga_Si(-2)", "binding_eV": {"HSE06": -1.3}}, {"fermi_level": "the conduction band's bottom", "reaction": "Al_Si(-1) + Ga_Si(-1) → Al_Si–Ga_Si(-2)", "binding_eV": {"HSE06": -1.3}}], "between_neutral_defects_in_HSE06": {"binding_eV": {"HSE06": 0.59}, "with_their_carriers_in_the_crystal": []}}, "stable_charges_in_HSE06": [1, 0, -1, -2], "charge_transition_levels": [{"transition": "(+1/0)", "above_valence_band_eV": {"HSE06": 0.35, "PBE0": 0.74}, "below_conduction_band_in_HSE06_eV": 7.44}, {"transition": "(0/-1)", "above_valence_band_eV": {"HSE06": 1.2, "PBE0": 1.58, "r2SCAN": 0.58, "r2SCAN_in_the_large_cell": 0.57}, "below_conduction_band_in_HSE06_eV": 6.59}, {"transition": "(-1/-2)", "above_valence_band_eV": {"HSE06": 3.39, "PBE0": 3.79, "r2SCAN": 2.53, "r2SCAN_in_the_large_cell": 2.52}, "below_conduction_band_in_HSE06_eV": 4.39}], "parts_alone": {"Al_Si": {"stable_charges_in_HSE06": [1, 0, -1], "charge_transition_levels": [{"transition": "(+1/0)", "above_valence_band_eV": {"HSE06": 0.18, "PBE0": 0.56, "r2SCAN": -0.19, "r2SCAN_in_the_large_cell": -0.17}, "below_conduction_band_in_HSE06_eV": 7.6}, {"transition": "(0/-1)", "above_valence_band_eV": {"HSE06": 1.32, "PBE0": 1.71, "r2SCAN": 0.85, "r2SCAN_in_the_large_cell": 0.85}, "below_conduction_band_in_HSE06_eV": 6.46}]}, "Ga_Si": {"stable_charges_in_HSE06": [1, 0, -1], "charge_transition_levels": [{"transition": "(+1/0)", "above_valence_band_eV": {"HSE06": 0.15, "PBE0": 0.53, "r2SCAN": -0.18, "r2SCAN_in_the_large_cell": -0.16}, "below_conduction_band_in_HSE06_eV": 7.63}, {"transition": "(0/-1)", "above_valence_band_eV": {"HSE06": 1.38, "PBE0": 1.77, "r2SCAN": 0.79, "r2SCAN_in_the_large_cell": 0.81}, "below_conduction_band_in_HSE06_eV": 6.4}]}}, "states": [{"method": "HSE06", "charge": 2, "stable_for_fermi_levels_eV": null, "net_spin_μB": 2, "structure": "One Al lies 0.39 Å from a 4-fold site of Si, with 4 O at 1.64 to 1.87 Å. One Ga lies 0.31 Å from a 4-fold site of Si, with 4 O at 1.76 to 1.93 Å. Those two atoms are 3.18 Å apart. Of the host's other atoms, these have drawn together: O–O from 2.62 to 1.48 Å. Its largest moments, in μB, are 0.67 on O, 0.64 on O, 0.28 on O and 0.12 on O.", "energy_eV": {"HSE06": -3038.97}, "of_which_Kumagai_Oba_correction_eV": 1.392}, {"method": "HSE06", "charge": 1, "stable_for_fermi_levels_eV": [0.0, 0.35], "net_spin_μB": 1, "structure": "One Al lies 0.37 Å from a 4-fold site of Si, with 4 O at 1.64 to 1.83 Å. One Ga lies on a 4-fold site of Si, with 4 O at 1.73 to 1.99 Å. Those two atoms are 3.17 Å apart. Of the host's other atoms, these have drawn together: O–O from 2.62 to 1.49 Å. Its largest moments, in μB, are 0.79 on O.", "energy_eV": {"HSE06": -3039.736}, "of_which_Kumagai_Oba_correction_eV": 0.38, "nearest_atoms": ["Al 1.10 0.13 -1.14", "Ga -1.10 -0.13 1.14", "O 1.38 -1.07 -2.23", "O 0.40 1.60 -1.43", "O -1.22 0.93 2.50", "O -2.16 0.02 -0.26", "O 1.91 0.26 0.50", "O 0.72 -0.63 0.49", "O -1.66 -1.86 1.72", "O 4.50 -0.34 0.02"], "next_state_found": {"method": "HSE06", "higher_by_eV": {"HSE06": 0.31}, "net_spin_μB": 3, "structure": "One Al lies on a 4-fold site of Si, with 4 O at 1.67 to 1.80 Å. One Ga lies on a 4-fold site of Si, with 4 O at 1.74 to 1.92 Å. Those two atoms are 3.29 Å apart. Its largest moments, in μB, are 0.90 on O, 0.82 on O, 0.71 on O and 0.13 on O."}}, {"method": "HSE06", "charge": 0, "stable_for_fermi_levels_eV": [0.35, 1.2], "net_spin_μB": 0, "structure": "One Al lies 0.34 Å from a 4-fold site of Si, with 4 O at 1.65 to 1.83 Å. One Ga lies on a 4-fold site of Si, with 4 O at 1.75 to 2.11 Å. Those two atoms are 3.22 Å apart. Of the host's other atoms, these have drawn together: O–O from 2.62 to 1.50 Å.", "energy_eV": {"HSE06": -3039.389}, "of_which_Kumagai_Oba_correction_eV": 0, "nearest_atoms": ["Al 1.14 0.18 -1.13", "Ga -1.14 -0.18 1.13", "O 1.47 -1.00 -2.24", "O 0.60 1.70 -1.51", "O -1.11 1.03 2.39", "O -1.59 -1.82 1.61", "O -1.98 0.29 -0.38", "O 0.84 -0.56 0.49", "O 2.04 0.33 0.46", "O 4.63 -0.26 -0.04"], "next_state_found": {"method": "HSE06", "higher_by_eV": {"HSE06": 0.14}, "net_spin_μB": 2, "structure": "One Al lies on a 4-fold site of Si, with 4 O at 1.70 to 1.85 Å. One Ga lies on a 4-fold site of Si, with 4 O at 1.75 to 1.95 Å. Those two atoms are 3.27 Å apart. Its largest moments, in μB, are 0.90 on O and 0.85 on O."}}, {"method": "HSE06", "charge": -1, "stable_for_fermi_levels_eV": [1.2, 3.39], "net_spin_μB": 1, "structure": "One Al lies on a 4-fold site of Si, with 4 O at 1.70 to 1.83 Å. One Ga lies on a 4-fold site of Si, with 4 O at 1.78 to 1.90 Å. Those two atoms are 3.36 Å apart. Its largest moments, in μB, are 0.92 on O.", "energy_eV": {"HSE06": -3038.192}, "of_which_Kumagai_Oba_correction_eV": 0.319, "nearest_atoms": ["Al 1.35 -0.23 0.97", "Ga -1.35 0.23 -0.97", "O 0.55 -1.65 1.45", "O 2.86 -0.47 0.22", "O 1.27 1.00 2.16", "O -1.22 -0.97 -2.29", "O -1.87 1.83 -1.55", "O -2.27 -0.39 0.43", "O 0.42 0.57 -0.38"]}, {"method": "HSE06", "charge": -2, "stable_for_fermi_levels_eV": [3.39, 7.78], "net_spin_μB": 0, "structure": "One Al lies on a 4-fold site of Si, with 4 O at 1.70 to 1.75 Å. One Ga lies on a 4-fold site of Si, with 4 O at 1.76 to 1.83 Å. Those two atoms are 3.08 Å apart.", "energy_eV": {"HSE06": -3034.804}, "of_which_Kumagai_Oba_correction_eV": 1.381, "nearest_atoms": ["Al -0.44 1.17 0.90", "Ga 0.44 -1.17 -0.90", "O -0.61 0.17 -0.46", "O 1.18 1.35 1.51", "O -1.05 2.73 0.40", "O -1.37 0.60 2.26", "O -0.54 -2.61 -1.45", "O 1.53 -1.79 0.43", "O 1.57 -0.72 -2.27"]}], "search": {"charges_tried": [-4, -3, -2, -1, 0, 1, 2], "r2SCAN_relaxations_in_the_small_cell": 422, "r2SCAN_relaxations_in_the_main_cell": 51, "HSE06_relaxations": 33}, "host_crystal": {"lattice": "relaxed in r²SCAN", "primitive_cell_Å": ["4.9208 0.0000 0.0000", "-2.4604 4.2615 0.0000", "0.0000 0.0000 5.4165"], "atoms_Å": ["Si 2.3079 0.0000 3.6110", "Si -1.1539 1.9987 1.8055", "Si 1.3064 2.2628 0.0000", "O -1.0889 3.1153 2.9720", "O 0.3069 1.7608 1.1665", "O 0.7820 3.6469 4.7775", "O 3.2424 0.6146 2.4444", "O 1.3715 1.1462 4.2499", "O 2.7673 2.5007 0.6389"], "static_permittivity_in_r2SCAN_xx_yy_zz": [4.4, 4.4, 4.6], "supercells": {"small": {"atoms": 72, "nearest_image_Å": 10.1}, "main": {"atoms": 144, "nearest_image_Å": 13, "matrix": [[-2, 1, 0], [-2, -3, 0], [2, 1, 2]], "k_point": [0.23, -0.23, -0.25]}, "large": {"atoms": 288, "nearest_image_Å": 16.9}}}, "notes_on_the_results": {"notes_with_values_in_HSE06_unless_they_name_another_method": ["Al_Si–Ga_Si(+1) has more bonds between the host's anions than at -2, so its further holes may be held by the rearranged host as much as by the defect.", "Al_Si–Ga_Si(+1) has a state in which atoms of the host have joined or left their sites to take the further holes, which isn't counted. It would lie under the less positive charges for a Fermi level below 1.28 eV. The state that is given lies 1.01 eV above it.", "Al_Si–Ga_Si(+2) has a state in which atoms of the host have joined or left their sites to take the further holes, which isn't counted. It would lie under the less positive charges for a Fermi level below 0.64 eV."]}, "run_times": ["search of many r²SCAN relaxations, four at a time, in the small cell, 9 runs (72 atoms): 567 to 2,142 s each on 16 vCPUs (AMD EPYC).", "r²SCAN relaxation, in the main cell, 52 runs: 29 to 230 s each on 8 vCPUs (AMD EPYC, Intel Xeon).", "HSE06 band edges, in the primitive cell (9 atoms): 14 s on 32 vCPUs (AMD EPYC).", "r²SCAN band edges, in the primitive cell, 2 runs (9 atoms): 5 to 16 s each on 32 vCPUs (AMD EPYC).", "HSE06 relaxation, in the main cell, 34 runs: 5 to 22 s each on one H100.", "r²SCAN relaxation, in the large cell: 27 s on 32 vCPUs (AMD EPYC).", "r²SCAN relaxation, in the large cell, 4 runs: 6 to 9 s each on one H100.", "PBE0 relaxation, in the main cell, 5 runs: 5 to 10 s each on one H100.", "PBE0 band edges, in the primitive cell (9 atoms): 12 s on 32 vCPUs (AMD EPYC)."]}